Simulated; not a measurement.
{"formula": "GdRuO4", "space_group": "P-1", "property": "band gap", "method": {"name": "HSE06, without phonons or spin–orbit coupling", "program": "dft", "known_error": "In our one test on a magnet of a 4d or 5d metal HSE06's gap was about 2 eV wider than the measured one, and in 44 magnetic insulators of 3d metals it missed by 0.7 eV on average."}, "notes": ["The least direct gap is taken within one spin.", "HSE06 with spin–orbit coupling isn't set up here for magnets.", "Coordinates of k are in the reciprocal axes of the conventional cell.", "The remaining notes are on the crystal's structure and ground state.", "r²SCAN can choose the wrong magnetic order, or give one to a crystal that really has none."], "caution": "The crystal's structure or ground state is in some doubt; see the notes after the results.", "structure": {"cell": {"a": 5.374, "b": 7.442, "c": 7.483, "alpha": 79.84, "beta": 87.45, "gamma": 89.53}, "sites": [["Gd", "2i", 0.2023, 0.4014, 0.3244], ["Gd", "2i", 0.2665, 0.8954, 0.3617], ["Ru", "2i", 0.2398, 0.2979, 0.834], ["Ru", "2i", 0.2814, 0.8019, 0.836], ["O", "2i", 0.0232, 0.8759, 0.67], ["O", "2i", 0.0425, 0.3269, 0.6136], ["O", "2i", 0.0871, 0.799, 0.0557], ["O", "2i", 0.1577, 0.5535, 0.8343], ["O", "2i", 0.3694, 0.0532, 0.8273], ["O", "2i", 0.3998, 0.2929, 0.0608], ["O", "2i", 0.4733, 0.629, 0.3095], ["O", "2i", 0.4988, 0.1771, 0.3889]], "relaxed_in": "r²SCAN", "starting_structure": "a guess, made by putting other elements into another crystal's structure, and relaxing or resizing it with learned potentials"}, "values": {"band_gap_eV": 1.86, "gap_type": "between opposite spins", "valence_top_at": "Γ", "conduction_bottom_at": "zone-boundary point k = (0, 0, 0.5)", "least_direct_gap_eV": 1.9, "least_direct_gap_at": "Γ", "band_gap_with_spin_orbit_eV": null}, "ground_state": {"method": "r²SCAN", "program": "dft", "energy_above_hull_meV_per_atom": 0, "band_gap_eV": 0.76, "magnetic_order": "ferrimagnetic"}, "notes_on_the_results": {"notes": ["The valence top is in the majority spin, and the conduction bottom in the other.", "The remaining notes are on the crystal's structure and ground state.", "The crystal's relaxation began in space group P2_1/c with 24 atoms in the primitive cell, and didn't keep that symmetry.", "The ground state leaves out spin–orbit coupling, which is strong on Ru, and can change or remove the moments, and with them the order and any gap."]}, "run_times": {"this_property": ["HSE06 single point with band energies (24 atoms, 24 k-points, bands at 2 k-points, spin-polarised): 96 s on 16 vCPUs (AMD EPYC)."]}}